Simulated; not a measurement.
{"film": "amorphous In–Ga–Zn oxide (In:Ga:Zn = 1:1:4)", "defect": "one added H", "method": "Plane-wave PAW DFT in VASP 6.6.1, with the potentials In_d, Ga_d_GW, Zn, O and H, at 450 eV, in a periodic amorphous cell of about 72 metal atoms, made self-consistent at the one k-point (¼, ¼, ¼). Each run begins with a rough one in PBEsol, which in a charged cell gives a BRMIX warning, as it starts from neutral atoms. Every run is a single point at a structure that r²SCAN relaxed in our DFT code, in a cell that a learned potential had quenched. A defect's structure is a minimum from a search about one site. It needn't be the lowest there, nor its charge the stable one. The cell has one defect for about 100 O, and a uniform background cancels any charge. Its O are matched to the perfect film's by the least movement, which also names any vacant site, and a distance from the defect is from the nearest of that site and its H. r²SCAN and LAK are meta-GGAs, and HSE06 is a screened hybrid. A quadrupole coupling, as NMR sees it, is C_Q = eQV_zz/h, where V_zz is the largest principal value in size of the electric field gradient at the nucleus, with the atoms at rest and no spin. η is that tensor's asymmetry, from 0 to 1, and near 1 the sign of C_Q means little. Q is 2.85783 for ²H, −25.58 for ¹⁷O, 772 for ¹¹⁵In, 107 for ⁷¹Ga and 122 for ⁶⁷Zn, in mb (Pyykkö, Mol. Phys. 116, 1328, 2018), the last good to 8%. The cores are frozen, so their polarisation is left out. The atoms described are any H, any hydroxyl's O, the nearest metal to any H on metal and, where electrons are trapped, the nearby metal or pair of metals whose spheres gain most s electrons in r²SCAN. Beside an H, those must also match the metals that hold the electrons in our DFT code. If that leaves no O or no metal, the most changed one is added, which is that within 4 Å whose 1s level the defect moves most, up or down. In, Ga and Zn count as bonded to O within 2.65, 2.35 and 2.5 Å, and to H within 2.45, 2.2 and 2.25, and H to O within 1.3.", "film's_making": "The film is modelled by 6 cubic, periodic and stoichiometric cells of 156 atoms, with no surface and no hydrogen of their own. A learned potential cooled each from a melt, at 10 K/ps from 1,900 to 700 K, at no pressure. 2 more of this film's cells were dropped for beginning to crystallise. r²SCAN relaxed the cells to zero pressure, though a cube keeps a shear stress of about 1 GPa, and aged them: it put a vacancy (neutral, and +2) or a proton at each O, or a hydride beside each metal atom, relaxed, undid that and relaxed again, and kept any form that was over 0.04 eV lower with no O–O or metal–metal bond. A wider search can still find lower ones. A sputtered or ALD film isn't made so, and its structure may differ.", "known_errors": "Against PySCF's r²SCAN with all electrons in 11 small molecules, the gradients at In, Ga and Zn were on average 10 to 12% too small with the usual potentials, and 2 to 4% with semicore ones, which free the next s and p shells. With either they were about 4% too small at O, and 3% too large at H. In four cells of amorphous InGaZnO₄, semicore potentials raised In's by 10%, Ga's by 9% and Zn's by 4%. No value here is corrected for that. In five defects' cells with the usual potentials, a cutoff of 600 eV or four k-points moved an element's in r²SCAN by under 1% on average. No larger cell was tried, and no second code has repeated a film.", "lab_check": "Against seven measured couplings of Zn, Ga and O in crystalline oxides and hydroxides, r²SCAN's median miss was 20%, which misses our bar of 15%, LAK's 20% and HSE06's 18%. r²SCAN's were 20 to 26% too small at three Ga, 43% at the one Zn, and up to 17% too large at three O. With semicore potentials, which we tried afterwards, its median miss was 18%. We found none at In or H, or in a film.", "series": "Quadrupole couplings: added H atoms in amorphous In–Ga–Zn oxide (In:Ga:Zn = 1:1:4)", "cell": {"name": "cell 3, site 145", "atoms_with_no_defect": "In12 Ga12 Zn48 O84", "side_Å": 12.46, "film's_density_g/cm³": 5.7}, "charge": "−1", "hydrogen_is": "H on metal", "atoms_within_4_Å_of_the_defect_or_described_below,_by_their_numbers_in_this_cell,_xyz_in_Å": "H 156: 0.00 0.00 0.00; Zn 42: 0.77 -1.21 0.86; Zn 49: -1.18 -0.49 -1.18; O 134: -2.30 -1.17 0.24; O 154: 2.23 -0.10 1.50; O 145: -0.05 2.69 -0.18; O 98: 0.15 -0.83 -2.62; In 7: -1.83 -0.42 2.12; Ga 12: -1.84 2.35 -0.25; O 72: -0.09 -1.47 2.63; O 151: 0.96 -2.86 -0.26; O 116: -2.27 1.23 -1.63; O 77: -2.44 1.58 1.33; Zn 66: 1.79 0.23 -2.84; Zn 58: 3.43 0.66 0.17; Zn 45: 2.64 -2.10 -0.97; O 79: 3.16 -0.34 -1.50; Zn 46: 1.89 1.20 2.89; Zn 31: 0.49 -2.85 -2.27; Zn 68: 0.70 3.36 -1.78; Zn 27: 0.57 3.56 1.43; O 92: 0.33 2.38 3.07; O 95: -2.63 -1.27 -2.61", "about_this_form": ["This form came from a search for H on metal, which usually isn't the lowest at this charge: in r²SCAN a hydroxyl beside a metal–metal bond is often lower."], "nuclei": [{"nucleus": "²H of atom 156", "is": "an H on metal", "neighbours_(and_how_many_O_each_metal_has)": "Zn at 1.67 Å (3 O), Zn at 1.74 Å (4 O); nearest O at 2.59 and 2.69 Å", "C_Q_MHz": {"r²SCAN": 0.051, "LAK": 0.052, "HSE06": 0.053}, "η": {"r²SCAN": 0.41, "LAK": 0.4, "HSE06": 0.42}}, {"nucleus": "¹⁷O of atom 72", "is": "the most changed O within 4 Å", "neighbours_(and_how_many_O_each_metal_has)": "Zn at 1.99 Å (3 O), Zn at 2.00 Å (4 O), Zn at 2.03 Å (4 O), In at 2.10 Å (5 O)", "from_the_defect_Å": 3.02, "in_the_perfect_film": "Zn at 1.97 Å (4 O), Zn at 1.98 Å (4 O), Zn at 2.02 Å (4 O), In at 2.10 Å (5 O)", "moved_from_there_Å": 0.22, "in_the_perfect_film_in_r²SCAN": {"C_Q_MHz": -2.97, "η": 0.82}, "C_Q_MHz": {"r²SCAN": 2.7, "LAK": 2.61, "HSE06": 2.76}, "η": {"r²SCAN": 0.48, "LAK": 0.47, "HSE06": 0.55}}, {"nucleus": "⁶⁷Zn of atom 42", "is": "the nearest metal to an H on metal", "neighbours": "O at 1.94, 1.99 and 2.01 Å; H at 1.67 Å; nearest metal Zn at 2.76 Å", "from_the_defect_Å": 1.67, "in_the_perfect_film": "O at 1.94, 1.97, 1.99 and 2.02 Å; nearest metal Zn at 2.80 Å", "moved_from_there_Å": 0.24, "in_the_perfect_film_in_r²SCAN": {"C_Q_MHz": 21.3, "η": 0.49}, "C_Q_MHz": {"r²SCAN": 9.9, "LAK": 10.1, "HSE06": 10.2}, "η": {"r²SCAN": 0.97, "LAK": 0.93, "HSE06": 0.94}}], "other_atoms_within_4_Å": {"columns": "the atom (and its neighbours), its distance from the defect in Å, C_Q in MHz in the perfect film in r²SCAN, the same here in r²SCAN, LAK and HSE06, and η here in r²SCAN", "rows": ["Zn 49 (4 O and 1 H, was 4 O) 1.74 25.2 22.9 23.6 23.8 0.93", "O 134 (InZn2) 2.59 3.56 4.02 3.61 4.25 0.33", "O 154 (Zn4) 2.69 2.36 1.98 1.90 2.04 0.97", "O 145 (GaZn2) 2.70 4.06 4.68 4.39 4.80 0.21", "O 98 (InZn3) 2.76 1.48 1.99 1.89 2.11 0.27", "In 7 (5 O) 2.83 244 221 -220 -237 1.00", "Ga 12 (4 O) 2.99 6.4 -6.1 -6.1 -6.4 0.92", "O 151 (Zn4) 3.03 4.09 3.68 3.55 3.78 0.79", "O 116 (InGaZn2) 3.05 1.51 1.90 1.78 2.02 0.53", "O 77 (InGaZn2) 3.19 3.61 3.14 3.01 3.22 0.24", "Zn 66 (4 O) 3.37 14.4 14.5 14.9 14.9 0.90", "Zn 58 (4 O) 3.50 -21.8 21.5 22.1 22.1 0.97", "Zn 45 (4 O) 3.51 20.8 20.2 20.5 20.7 0.69", "O 79 (Zn4) 3.51 -1.38 1.22 1.11 1.29 0.99", "Zn 46 (4 O) 3.65 17.5 -15.7 -16.1 -16.8 0.98", "Zn 31 (4 O) 3.68 -18.0 -16.4 -16.8 -17.0 0.51", "Zn 68 (4 O) 3.86 19.5 20.5 21.0 21.0 0.64", "Zn 27 (4 O) 3.88 -19.8 19.8 20.2 20.4 0.94", "O 92 (Zn4) 3.90 3.31 3.45 3.27 3.56 0.93", "O 95 (In2GaZn) 3.92 3.20 4.04 3.84 4.26 0.48"]}, "run_times": ["r²SCAN ground state, with core levels and field gradients, in VASP, 2 runs (156 to 157 atoms): 456 to 526 s each on 16 vCPUs (AMD EPYC).", "LAK ground state, with core levels and field gradients, in VASP (157 atoms): 542 s on 16 vCPUs (Intel Xeon).", "HSE06 ground state, with core levels and field gradients, in VASP (157 atoms): 2,461 s on 16 vCPUs (Intel Xeon)."]}